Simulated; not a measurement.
{"formula": "BaAsSe2", "space_group": "C2", "property": "second-order optical susceptibility", "method": {"name": "r²SCAN perturbation theory to third order, for the electrons at low frequency with the ions held, on the structure from r²SCAN+rVV10", "program": "The DFT code, with our own scripts for the figures over directions", "known_error": "In our tests on CdTe, ZnGeP₂, GaAs and ZnO, whose gaps in r²SCAN are under 1.5 eV, the largest entries were 1.2, 1.2, 1.35 and 3.2 times those measured with infrared light (ZnO's by Zu et al., arXiv:2304.14532), and a smaller entry was far rougher."}, "notes": ["The response has local fields but no excitons, and keeps r²SCAN's own gap, which is about 1.5 eV on its k-mesh, though a mesh can miss the band edges.", "d is half of χ⁽²⁾, in Voigt's notation with x along a, y along b and z normal to both. Symmetry, and Kleinman's at low frequency, gives the entries that aren't listed, and all change sign in the inverted crystal.", "A powder's d is Kurtz and Perry's root mean square over orientations, which ignores phase matching. The largest d is a size, without its sign.", "The remaining notes are on the crystal's structure and ground state.", "The gap in r²SCAN+rVV10 is typically 20 to 30% too narrow, by our tests."], "structure": {"cell": {"a": 12.463, "b": 6.481, "c": 6.125, "beta": 91.24}, "sites": [["Ba", "4c", 0.1818, 0, 0.2499], ["As", "4c", 0.0172, 0.5357, 0.6987], ["Se", "4c", 0.0799, 0.879, 0.7483], ["Se", "4c", 0.1743, 0.5029, 0.2437]], "relaxed_in": "r²SCAN+rVV10", "starting_structure": "a calculated one from the Alexandria database"}, "values": {"powder_d_pm_per_V": 32.1, "largest_d_with_pump_and_harmonic_polarised_alike_pm_per_V": 57.4, "light_polarised_for_that_d": "at θ = 79° from z and φ = 144° from x", "d_pm_per_V": {"d16": -47.6, "d14": 11.6, "d22": 3.33, "d23": -0.42}, "refractive_indices_for_light_polarised": {"at θ = 5° from z and φ = 0° from x": 2.408, "along b": 2.448, "at θ = 85° from z and φ = 180° from x": 3.049}, "miller_ratio_pm_per_V": 0.146}, "ground_state": {"method": "r²SCAN+rVV10", "program": "dft", "energy_above_hull_meV_per_atom": 77, "magnetic_order": "none"}, "notes_on_the_results": {"notes": ["Miller's ratio is the powder's d over the cube of the mean linear susceptibility. The run bounds its own numerical error at 0.19 pm/V in an entry of d."]}, "run_times": {"this_property": ["r²SCAN DFPT Raman tensors and χ⁽²⁾ with their ground state (8 atoms, 4×4×4 k-mesh, 7×7×7 k-mesh for the density and further k-points of its own for the field's response): 8.0 min on 16 vCPUs (Intel Xeon)."]}}